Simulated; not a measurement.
{"formula": "Ba8In2Al", "space_group": "Immm", "property": "magnetic ground state among collinear orders", "method": {"name": "r²SCAN", "program": "dft", "known_error": "On metals with no moment on V to Ni or in an f shell in our tests, it told rightly whether a magnet has a net moment or is an antiferromagnet in 4 of 7, gave moments to 7 of 18 that have no magnetic order, and made weak magnets' moments several times too large. Its competing phases and elements may have used any of our builds. Put on one zero, their energies agreed within 0.13 meV per atom in nine of ten, but about one magnetic run in fifty ended in another state."}, "notes": ["The moments are spins alone, and a site's is that within a sphere whose radius is about 0.4 of its atom's shortest bond.", "A label such as Ba1 counts that element's sites, in the structure's order.", "The polarisation is averaged over about 0.1 eV."], "caution": "Some of these results are doubtful; see the notes after them.", "structure": {"cell": {"a": 5.922, "b": 9.315, "c": 17.579}, "sites": [["Ba", "4g", 0, 0.3094, 0], ["Ba", "4i", 0, 0, 0.1475], ["Ba", "8l", 0, 0.222, 0.3455], ["In", "4j", 0.5, 0, 0.3112], ["Al", "2b", 0, 0.5, 0.5]], "relaxed_in": "r²SCAN", "starting_structure": "a calculated one from the Alexandria database"}, "values": {"magnetic_order": "ferromagnetic", "kind_of_order_is_decided_in_this_method": false, "net_moment_μB_per_formula_unit": 1.15, "magnetisation_T": 0.028, "site_moments_μB": {"Ba1": 0.07, "Ba2": 0.08, "Ba3": 0.04, "In": -0.06, "Al": -0.04}, "spin_polarisation_at_fermi_level_percent": 22, "list_of_orders": [{"order": "parallel spins", "energy_meV_per_magnetic_atom": 0}, {"order": "no moments", "energy_meV_per_magnetic_atom": 15.0}]}, "ground_state": {"method": "r²SCAN", "program": "dft", "energy_above_hull_meV_per_atom": 65}, "notes_on_the_results": {"notes": ["A second start reached a lower form with another magnetic state, so the kind of order isn't decided.", "By their coarse meshes of k-points, the list's energies can be several meV off.", "Started from a learned potential's guess instead, DFT relaxes the crystal into another form, with space group C2/m and 46.52 Å³ per atom, which is 55 meV per atom lower, and which the energy above the hull doesn't count. That form is antiferromagnetic, with moments of up to 0.29 μB within atomic spheres.", "The magnetic order is undecided, since a rougher run with opposed spins, which are slight within the atomic spheres, ended near or below parallel spins and wasn't followed up. The values are for the lowest of the other states. DFT often gives a metal weak moments that the real one lacks, so this one's may not be real.", "No state is clearly lower than this one, of those found from seven collinear starts. The list's distances and energies, per magnetic atom, are from rougher runs with fewer k-points, on the structure relaxed from parallel spins. With the two compared states relaxed and with the full k-points, the best other state lies 13.7 meV per magnetic atom higher. One rougher run, whose opposed spins are slight within the atomic spheres, ended 0.3 meV per magnetic atom above parallel spins, and isn't counted among the other states. So parallel spins may lead by less or not at all. The atoms that count as magnetic here are half of the Ba, all of the In and all of the Al."]}}